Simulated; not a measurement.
{"film": "amorphous In–Ga–Zn oxide (In:Ga:Zn = 3:2:1)", "defect": "one added O", "series": "Added O atoms in amorphous In–Ga–Zn oxide (In:Ga:Zn = 3:2:1), from site to site", "method": "Plane-wave PAW DFT in our DFT code, at the one k-point (¼, ¼, ¼) and at the film's own fixed lattice. r²SCAN found the structures, with the middle of a smooth cutoff at 330 eV in the searches and then at 540 eV. HSE06, DD-PBE0 and HISS are single points at those structures, at 510 eV. DD-PBE0 has 1/ε∞ = 0.267 of exact exchange, by the film's calculated ε∞, and HISS is a double range-separated hybrid. An even number of electrons was relaxed without spin, and then tested for a lower magnetic state in r²SCAN, but in the hybrids only at a peroxide's saddles with a narrow gap. \"HSE06, relaxed\" is no single point, but has each structure converged again in HSE06. At each charge DFT relaxed starting structures about the site. Where a first round of those gave a form of the wanted sort, with an even number of electrons, a learned potential proposed more. The lowest form of that sort was taken, which needn't be the lowest in the cell. Where hops were searched, it then settled, step by step, into any lower minimum that it reaches with its charge kept, either over less than 0.2 eV or, if that minimum is no hop away, by a way no higher than its lowest hop. The film wasn't annealed about it. At −2 the added O is an oxide ion like the rest, and is taken to be the one that is left over when all O are matched to the perfect film's sites by the least movement. At 0 two O are bonded, as a peroxide. The first starts lay within about 3.5 Å of the chosen O, and were followed wherever they relaxed to. The charge −1, which has one hole within 4.2 Å of the added O, was searched from their forms. A single hole counts as trapped if two atoms have at least 0.45 of its spin in r²SCAN, by Hirshfeld's moments. r²SCAN tends to spread a hole, and to distort the film too little about it. It may find none where a hybrid would, and the hybrids' single points may bind one too weakly. That, or a missed form, would make the correlation energy U too low. So a hole was also relaxed in HSE06 directly, with the metals pushed back from one O near the defect, and the spin set there. It began from r²SCAN's lowest minimum, or from the form with no hole, and r²SCAN's starts may include its result. In \"HSE06, relaxed\", levels and comparisons between sites take the lower of the two forms, unless that hole went over 4.2 Å away. Where it's over 0.1 eV the lower, those comparisons leave out the other methods' values that involve this charge, as a film's means always do. They leave out those values in every method where HSE06's hole didn't stay at the defect, and r²SCAN's lies over 0.2 eV above one that spread or went elsewhere. A formation energy has the Fermi level at the same method's conduction edge, counts O from ½O₂ at rest, and has Kumagai and Oba's correction for a charge's images. A level (q/q′) is the Fermi level at which those charges' lowest forms tie. Unless they say otherwise, levels are counted from the same method's conduction edge in the perfect cell, with its atoms at rest, so a positive one is in the band. The valence edge is that cell's highest filled level, and a level under it means that the holes would rather be in the band. Two charges' forms may lie at different places, and what is calculated from both then includes the energy of that move. The edges are from a 2×2×2 mesh through Γ. Electrons that spread over more than a quarter of the atoms are the band's, and give no value. Atoms' charges and spins, lengths and harmonic wavenumbers are r²SCAN's, the last with all but the defect's own atoms held. A free energy adds the ideal gases, those atoms' modes and an O₂'s spin states, less the chosen O's three modes for each O of the film that those atoms include or replace, and no other change in the film's vibrations or edges. To see whether the glass itself had relaxed, each of r²SCAN's forms was undone and relaxed, which can miss a gain. A form one hop away wasn't, and may include one. It's the end of a hop that was recorded, and others may end lower. In, Ga and Zn count as bonded to O, F or N within 2.65, 2.35 and 2.5 Å, and to Cl within 0.35 more. Two anions are bonded within 2.1 Å, or 2.3 with Cl. A metal's count of O leaves out an added O₂. Its bond to O is broken or made if it passes that length by 0.15 Å on both sides. Coordinates are in Å from the middle of the defect's anions, or from the O that has most of a lone hole, as are a form's distances to the chosen site and to other forms. The film's change leaves out any atom that is added or taken out, with its bonds.", "film's_making": "The film is modelled by 8 cubic, periodic and stoichiometric cells of 174 atoms, with no surface and no hydrogen of their own. A learned potential cooled each from a melt, at 10 K/ps from 1,900 to 700 K, at no pressure. r²SCAN relaxed the cells to zero pressure, though a cube keeps a shear stress of about 1 GPa, and aged them: it put a vacancy (neutral, and +2) or a proton at each O, or a hydride beside each metal atom, relaxed, undid that and relaxed again, and kept any form that was over 0.04 eV lower with no O–O or metal–metal bond. A wider search can still find lower ones. A sputtered or ALD film isn't made so, and its structure may differ.", "known_errors": "At 30 sites of ten such defects in three compositions, r²SCAN's search was repeated with up to twice the starts and other random shakes. Of their 55 forms, 51 kept their energy within 0.05 eV. The other four differed by 0.3 to 0.5 eV (20 to 35% of r²SCAN's mean gap), two each way, so a search can miss a lower form. In cells four times as large, relaxed again in r²SCAN at the lower cutoff and with no new search, 55 formation energies moved by 0.13 eV, and 39 levels by 0.12 (root mean squares; both about 9% of that gap). Those of charged added O, of two holes and of two trapped electrons moved by up to 0.5. At the same structures, 16 r²SCAN levels differed in VASP by 0.04 eV, and 47 formation energies by 0.08 (root mean squares; 3 and 6% of that gap). From each method's conduction edge, 27 two-electron levels of added O, and of N, F or Cl in an O's place, lay on average 0.60 eV higher in r²SCAN than in the RPA with G₀W₀'s edge, and 0.42 higher in HSE06 (20 and 14% of G₀W₀'s gap). DD-PBE0's and HISS's differed from the RPA's by 2 and 4% of it (root mean squares).", "lab_check": "No energy or level of this defect in an amorphous film was compared with a measurement, so those and their trends with composition are unchecked. We found no sound measured energy of a peroxide of In, Ga or Zn. In crystals, the enthalpies of making Li₂O₂, SrO₂ and BaO₂ from their metals' oxides and O₂ were compared with measured ones, at 298 K and with r²SCAN's harmonic modes. HSE06's were too high by 0.29 eV for each added O (a root mean square; 49% of their size), which misses our bar of 0.2 eV, DD-PBE0's by 49%, HISS's by 41% and r²SCAN's by 27%. HSE06's changes between metals were off by 17% of the measured changes, within our bar of 50%. HSE06's gap of amorphous InGaZnO₄ is 21% under measured ones, and DD-PBE0's and HISS's are 8 to 9% over.", "cell": {"atoms": "In36 Ga24 Zn12 O102", "side_Å": 12.98, "film's_density_g/cm³": 6.15}, "site": "cell 5, site 73, an O that was chosen at random, apart from its cell's others", "cell's_gap_eV": {"r²SCAN": 1.36, "HSE06": 2.47, "DD-PBE0": 3.33, "HISS": 3.4, "HSE06, relaxed": 2.52}, "calculated_static_permittivity_in_the_correction": 14.0, "charges": [{"charge": "0", "starting_structures": "48", "it_is": "a peroxide ion", "bonds": ["O–O at 1.505 Å"], "its_anions": [{"atom": "O", "its_metals_(and_how_many_O_each_has)": "In at 2.13 Å (6 O), In at 2.27 Å (7 O)", "Bader_charge_e": -0.71}, {"atom": "O", "its_metals_(and_how_many_O_each_has)": "In at 2.23 Å (5 O), In at 2.25 Å (7 O), In at 2.34 Å (6 O)", "Bader_charge_e": -0.73}], "from_the_chosen_site_Å": 3.15, "film's_change": {"furthest_move": "O by 0.56 Å", "move_over_0.5_Å": "2 O", "bonds_broken": "2 In–O and 1 Ga–O", "bonds_made": "1 Ga–O"}, "atoms_within_3.5_Å_xyz": "O -0.15 -0.43 -0.60; O 0.15 0.43 0.60; In 2.07 -0.51 -0.10; In -0.70 2.31 -0.24; In -0.89 -2.39 -0.23; In -0.76 -0.27 2.65; O -2.08 -1.33 1.30; O -2.49 1.26 -0.75; O 1.93 -0.02 -2.28; O 1.31 -2.64 0.50; O -1.99 1.32 1.97; O 0.23 2.37 -2.12; Ga -3.14 0.32 0.80; O -0.19 -2.38 -2.29; O 2.56 -0.70 2.12; O 3.15 1.28 0.42; In 0.18 -0.66 -3.41", "its_own_atoms'_wavenumbers_cm⁻¹": [869, 454, 381, 341, 268, 186], "formation_energy_eV": {"r²SCAN": 0.98, "HSE06": 1.15, "DD-PBE0": 1.13, "HISS": 1.04, "HSE06, relaxed": 1.13}, "to_add_for_a_free_energy_eV": {"against": "0.2 bar of O₂"}}, {"charge": "−1", "starting_structures": "15, of which 10 spread the hole over many atoms", "its_anions": [{"atom": "O", "its_metals_(and_how_many_O_each_has)": "Ga at 1.99 Å (6 O), Ga at 2.12 Å (5 O), In at 2.14 Å (5 O)", "Bader_charge_e": -1.1, "spin": 0.38}], "atoms_with_at_least_0.1_of_the_hole's_spin": [{"atom": "O", "its_metals_(and_how_many_O_each_has)": "In at 2.13 Å (5 O), In at 2.17 Å (5 O), In at 2.26 Å (6 O)", "Bader_charge_e": -0.97, "spin": 0.5, "is_the_defect's_own_atom": false}, {"atom": "O", "its_metals_(and_how_many_O_each_has)": "Ga at 1.99 Å (6 O), Ga at 2.12 Å (5 O), In at 2.14 Å (5 O)", "Bader_charge_e": -1.1, "spin": 0.38, "from_the_first_Å": 2.35, "is_the_defect's_own_atom": true}], "from_the_chosen_site_Å": 6.82, "film's_change": {"furthest_move": "O by 0.67 Å", "move_over_0.5_Å": "4 O", "bonds_broken": "1 In–O, 2 Ga–O and 1 Zn–O", "bonds_made": "3 In–O and 1 Ga–O"}, "atoms_within_3.5_Å_xyz": "O 0.00 0.00 0.00; Ga -0.20 0.46 1.93; Ga -0.47 1.85 -0.92; In 1.31 -0.61 -1.58; O 1.76 -1.53 0.33; O -0.41 2.42 0.86; O 0.61 1.27 -2.30; O -2.06 -0.11 1.77; O 1.63 1.04 2.28; O 0.11 -1.26 2.79; O -2.21 1.58 -1.52; O -1.16 -1.14 -3.02; In -3.32 0.82 0.30; In 2.92 -0.53 1.80; O -3.25 -0.93 -0.81", "formation_energy_eV": {"r²SCAN": 0.18, "HSE06": 0.46, "DD-PBE0": 0.1, "HISS": 0.07, "HSE06, relaxed": 0.41}, "of_which_the_images'_correction_in_r²SCAN_eV": 0.1, "the_hole_as_it_relaxed_in_HSE06_directly,_with_that_method's_lengths_and_spins": {"its_anions": [{"atom": "O", "its_metals_(and_how_many_O_each_has)": "Ga at 1.99 Å (6 O), Ga at 2.04 Å (5 O), In at 2.13 Å (5 O)", "spin": 0.27}], "atoms_with_at_least_0.1_of_the_hole's_spin": [{"atom": "O", "its_metals_(and_how_many_O_each_has)": "In at 2.16 Å (5 O), In at 2.19 Å (5 O), In at 2.30 Å (6 O)", "spin": 0.66, "is_the_defect's_own_atom": false}, {"atom": "O", "its_metals_(and_how_many_O_each_has)": "Ga at 1.99 Å (6 O), Ga at 2.04 Å (5 O), In at 2.13 Å (5 O)", "spin": 0.27, "from_the_first_Å": 2.33, "is_the_defect's_own_atom": true}], "from_the_chosen_site_Å": 6.84, "from_the_other_charges'_forms_Å": {"0": 7.6, "−2": 0.3}, "film's_change": {"furthest_move": "O by 0.68 Å", "move_over_0.5_Å": "4 O", "bonds_broken": "1 In–O, 2 Ga–O and 1 Zn–O", "bonds_made": "3 In–O and 1 Ga–O"}, "formation_energy_eV": {"HSE06, relaxed": 0.42}}}, {"charge": "−2", "starting_structures": "39", "it_is": "an oxide ion", "its_anions": [{"atom": "O", "its_metals_(and_how_many_O_each_has)": "Ga at 1.89 Å (4 O), Ga at 1.97 Å (6 O), In at 2.12 Å (5 O)", "Bader_charge_e": -1.31}], "from_the_chosen_site_Å": 6.86, "film's_change": {"furthest_move": "O by 0.70 Å", "move_over_0.5_Å": "6 O", "bonds_broken": "1 In–O, 3 Ga–O and 1 Zn–O", "bonds_made": "3 In–O and 1 Ga–O"}, "atoms_within_3.5_Å_xyz": "O 0.00 0.00 0.00; Ga -0.32 1.66 -0.84; Ga 0.00 0.46 1.92; In 1.53 -0.68 -1.30; O -0.18 2.50 0.83; O -1.89 -0.05 1.88; O 0.88 1.27 -2.19; O 2.16 -1.67 0.44; O -2.04 1.65 -1.53; O 1.84 1.05 2.21; O 0.32 -1.21 2.85; In -3.12 0.85 0.36; O -3.06 -0.88 -0.75; In -1.82 -2.35 -1.53; O -1.01 -1.09 -3.03", "its_own_atoms'_wavenumbers_cm⁻¹": [555, 537, 302], "formation_energy_eV": {"r²SCAN": -0.81, "HSE06": -0.93, "DD-PBE0": -1.68, "HISS": -1.91, "HSE06, relaxed": -1.01}, "of_which_the_images'_correction_in_r²SCAN_eV": 0.4, "to_add_for_a_free_energy_eV": {"against": "0.2 bar of O₂"}}], "between_the_charges'_forms_in_r²SCAN_Å": {"0 and −1": 7.6, "0 and −2": 7.6, "−1 and −2": 0.2}, "levels_from_the_conduction_edge_eV": {"(0/−2)": {"r²SCAN": -0.89, "HSE06": -1.04, "DD-PBE0": -1.41, "HISS": -1.48, "HSE06, relaxed": -1.07}, "(0/−1)": {"r²SCAN": -0.79, "HSE06": -0.69, "DD-PBE0": -1.04, "HISS": -0.97, "HSE06, relaxed": -0.72}, "(−1/−2)": {"r²SCAN": -0.99, "HSE06": -1.39, "DD-PBE0": -1.78, "HISS": -1.98, "HSE06, relaxed": -1.42}}, "those_levels_over_the_valence_edge_eV": {"(0/−2)": {"r²SCAN": 0.47, "HSE06": 1.43, "DD-PBE0": 1.92, "HISS": 1.92, "HSE06, relaxed": 1.45}, "(0/−1)": {"r²SCAN": 0.57, "HSE06": 1.78, "DD-PBE0": 2.29, "HISS": 2.43, "HSE06, relaxed": 1.8}, "(−1/−2)": {"r²SCAN": 0.37, "HSE06": 1.08, "DD-PBE0": 1.55, "HISS": 1.42, "HSE06, relaxed": 1.1}}, "correlation_energy_U,_the_second_electron's_level_less_the_first's_eV": {"r²SCAN": -0.19, "HSE06": -0.7, "DD-PBE0": -0.74, "HISS": -1.01, "HSE06, relaxed": -0.7}, "stablest_of_these_charges_at_the_conduction_edge,_before_any_hop": {"r²SCAN": "−2", "HSE06": "−2", "DD-PBE0": "−2", "HISS": "−2", "HSE06, relaxed": "−2"}, "those_methods_agree_on_it": true, "notes": ["At charge −2, this is the form into which it settled while its hops were searched, 0.10 eV under the first search's lowest in r²SCAN."], "note_on_the_runs": "A run of rough relaxations has up to four, with the time of all and the steps of the longest.", "run_times": ["rough r²SCAN relaxations of a search, in our DFT code, 47 runs (174 to 175 atoms): 57 to 2,692 s each on 4 vCPUs (AMD EPYC, AMD EPYC 9755, Intel Xeon).", "relaxations with a learned potential, and not DFT, 2 runs (175 atoms): 6 to 9 s each on one shared H100.", "r²SCAN relaxation and single point, in our DFT code, 9 runs (174 to 175 atoms): 168 to 594 s each on 8 vCPUs (AMD EPYC, AMD EPYC 9755, Intel Xeon).", "single points in HSE06, DD-PBE0, HISS, with the search for lower states, in our DFT code, 6 runs (174 to 175 atoms): 41 to 154 s each on one H100.", "HSE06 relaxation and single point, in our DFT code, 8 runs (174 to 175 atoms): 24 to 73 s each on one H100.", "r²SCAN force constants by finite differences, in our DFT code, 4 runs (174 to 175 atoms): 215 to 579 s each on 8 vCPUs (AMD EPYC, AMD EPYC 9755, Intel Xeon).", "the molecule O₂ in each method, in our DFT code (2 atoms): 291 s on 8 vCPUs (AMD EPYC).", "single points in r²SCAN, HSE06, DD-PBE0, HISS, with the search for lower states, in our DFT code (174 atoms): 139 s on one H100.", "single points in HSE06, with the search for lower states, in our DFT code (174 atoms): 41 s on one H100."]}